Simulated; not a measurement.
{"series": "Rh(cod)(Cp)* → Rh(cyclo[CH2CH2CHCHCH2CHCHCH])(Cp)* + H* (cod is 1,5-cyclooctadiene, C8H12) (Cp is cyclopentadienyl, C5H5), on the clean faces of conductors", "what_changes": "the face", "about": "These values are gathered from the members' own records, and the series may have further members that aren't given here. A pair of members is compared in the methods that have both. The methods disagree on it if two put it in opposite orders, each by more than any stated margin, and it's otherwise too close to tell if one is within that margin. Signs are counted likewise. A percentage is null where the mean size is within the margin. Agreement between methods doesn't show that they're right.", "quantities": [{"quantity": "the reaction's energy, in eV", "methods_and_checks": ["Plane-wave PAW DFT. rev-vdW-DF2 made the structures and vibrations, from starts that learned potentials proposed, and r²SCAN+rVV10, optB88-vdW and RPBE are single points on those structures. optB88-vdW is close kin to rev-vdW-DF2, so their agreement shows little, and RPBE has no dispersion, so it binds large fragments too weakly. A star marks what is adsorbed. Each fragment is alone in its cell on a clean face, where a film that grows is crowded and rough. Energies are electronic, with no zero-point energy unless they say so. Against 9 binding energies of H, O and small molecules on Ru, Rh and Ir, derived from measurements, the mean absolute error was 0.33 eV (29% of the mean size) in rev-vdW-DF2, 0.49 (43%) in r²SCAN+rVV10, 0.33 (29%) in optB88-vdW and 0.29 (25%) in RPBE. In rev-vdW-DF2, all of them were too strong. RPBE's error is mostly that of NH₃ and two alkanes, which it binds too weakly or not at all. In rev-vdW-DF2, 7 differences between them of over 0.2 eV (0.61 on average) were 25% off, and 100% had the right sign. So rev-vdW-DF2 missed our pass mark (0.2 eV and 25%, with differences under 50% off and 85% right in sign). Trends between faces are barely tested. No measured case had a halogen, a precursor or a large ligand, or was on Mo or a compound. In all 26 whole reactions that were checked against tabulated enthalpies (of metal halides, carbonyls and RuO₄), all four methods put the way from the gaseous precursor to the film too far uphill, by a mean 1.6 to 1.9 eV a molecule (47% to 57% of the mean size). Their spread doesn't show this error, and how it's shared among the steps is unknown."], "members": [{"member": "Rh(100)", "note": "Rh(cod)(Cp)* is taken as it lands from the gas, with no full bond from its Rh to the slab. A form with one may be much lower, and may be the one in which it lands on another face. Rh(cyclo[CH2CH2CHCHCH2CHCHCH])(Cp)* has a ring that lies on the slab, and holds its Rh by only one carbon, so it's well on the way to splitting.", "rev-vdW-DF2": -2.12, "r²SCAN+rVV10": -2.54, "optB88-vdW": -1.99, "RPBE": -0.44}, {"member": "Rh(111)", "note": "Rh(cod)(Cp)* is taken as it lands from the gas, with no full bond from its Rh to the slab. A form with one may be much lower, and may be the one in which it lands on another face. Rh(cyclo[CH2CH2CHCHCH2CHCHCH])(Cp)* is 0.15 eV higher in rev-vdW-DF2 in the lowest pose found with no bond past the usual limit.", "rev-vdW-DF2": -1.56, "r²SCAN+rVV10": -1.82, "optB88-vdW": -1.47, "RPBE": -0.27}, {"member": "Rh(211)", "note": "Rh(cod)(Cp)* has a ring that lies on the slab, and holds its Rh by only one carbon, so it's well on the way to splitting. Rh(cyclo[CH2CH2CHCHCH2CHCHCH])(Cp)* has a ring that lies on the slab, and holds its Rh by only one carbon, so it's well on the way to splitting.", "rev-vdW-DF2": -1.21, "r²SCAN+rVV10": -1.33, "optB88-vdW": -1.2, "RPBE": -1.42}], "agreement": {"margin": 0.05, "all methods but RPBE": {"on_each_member's_sign": {"agree": 3, "disagree": 0}, "on_each_pair's_order": {"agree": 3, "disagree": 0}}, "all methods": {"on_each_member's_sign": {"agree": 3, "disagree": 0}, "on_each_pair's_order": {"agree": 1, "disagree": 2}}, "r²SCAN+rVV10 against rev-vdW-DF2": {"on_each_member's_sign": {"agree": 3, "disagree": 0}, "on_each_pair's_order": {"agree": 3, "disagree": 0}, "mean_difference": -0.267, "mean_absolute_difference_as_percent_of_the_mean_size": 16.4, "mean_absolute_difference_in_changes_between_members_as_percent_of_their_mean_size": 33.0}, "optB88-vdW against rev-vdW-DF2": {"on_each_member's_sign": {"agree": 3, "disagree": 0}, "on_each_pair's_order": {"agree": 3, "disagree": 0}, "mean_difference": 0.0767, "mean_absolute_difference_as_percent_of_the_mean_size": 4.7, "mean_absolute_difference_in_changes_between_members_as_percent_of_their_mean_size": 13.2}, "RPBE against rev-vdW-DF2": {"on_each_member's_sign": {"agree": 3, "disagree": 0}, "on_each_pair's_order": {"agree": 1, "disagree": 2}, "mean_difference": 0.92, "mean_absolute_difference_as_percent_of_the_mean_size": 65.0, "mean_absolute_difference_in_changes_between_members_as_percent_of_their_mean_size": 207.7}}}, {"quantity": "the barrier, as the rise from the reactants to the highest of them, the top and the products, in eV", "methods_and_checks": ["Plane-wave PAW DFT. rev-vdW-DF2 made the structures and vibrations, from starts that learned potentials proposed, and r²SCAN+rVV10, optB88-vdW and RPBE are single points on those structures. optB88-vdW is close kin to rev-vdW-DF2, so their agreement shows little, and RPBE has no dispersion, so it binds large fragments too weakly. A star marks what is adsorbed. Each fragment is alone in its cell on a clean face, where a film that grows is crowded and rough. Energies are electronic, with no zero-point energy unless they say so. Against 15 barriers of small molecules on Ru, Rh, Ir and NiAl, derived from measurements (three are those of functionals that match molecular beams, one of them RPBE), the mean absolute error was 0.41 eV (46% of the mean size) in rev-vdW-DF2, 0.50 (55%) in r²SCAN+rVV10, 0.35 (39%) in optB88-vdW and 0.16 (18%) in RPBE. On average rev-vdW-DF2 put the 7 from the gas 0.56 eV (77%) too low, the 5 splittings on the surface 0.29 eV (31%) too low and the 3 recombinations 0.28 eV (22%) too high. In rev-vdW-DF2, 29 differences between them of over 0.2 eV (0.87 on average) were 58% off, and 86% had the right sign. So rev-vdW-DF2 missed our pass mark (0.2 eV and 25%, with differences under 50% off and 85% right in sign). RPBE met it. Trends between faces are barely tested. No measured case had a halogen, a precursor or a large ligand, or was on Mo or a silicide. In all 26 whole reactions that were checked against tabulated enthalpies (of metal halides, carbonyls and RuO₄), all four methods put the way from the gaseous precursor to the film too far uphill, by a mean 1.6 to 1.9 eV a molecule (47% to 57% of the mean size). Their spread doesn't show this error, and how it's shared among the steps is unknown."], "members": [{"member": "Rh(100)", "note": "Rh(cod)(Cp)* is taken as it lands from the gas, with no full bond from its Rh to the slab. A form with one may be much lower, and may be the one in which it lands on another face. Rh(cyclo[CH2CH2CHCHCH2CHCHCH])(Cp)* has a ring that lies on the slab, and holds its Rh by only one carbon, so it's well on the way to splitting.", "rev-vdW-DF2": 1.06, "r²SCAN+rVV10": 1.12, "optB88-vdW": 1.01, "RPBE": 1.12}, {"member": "Rh(111)", "note": "Rh(cod)(Cp)* is taken as it lands from the gas, with no full bond from its Rh to the slab. A form with one may be much lower, and may be the one in which it lands on another face. Rh(cyclo[CH2CH2CHCHCH2CHCHCH])(Cp)* is 0.15 eV higher in rev-vdW-DF2 in the lowest pose found with no bond past the usual limit.", "rev-vdW-DF2": 0.83, "r²SCAN+rVV10": 0.88, "optB88-vdW": 0.77, "RPBE": 0.9}, {"member": "Rh(211)", "note": "Rh(cod)(Cp)* has a ring that lies on the slab, and holds its Rh by only one carbon, so it's well on the way to splitting. Rh(cyclo[CH2CH2CHCHCH2CHCHCH])(Cp)* has a ring that lies on the slab, and holds its Rh by only one carbon, so it's well on the way to splitting.", "rev-vdW-DF2": 0.43, "r²SCAN+rVV10": 0.44, "optB88-vdW": 0.51, "RPBE": 0.53}], "agreement": {"margin": 0.05, "all methods but RPBE": {"on_each_member's_sign": {"agree": 3, "disagree": 0}, "on_each_pair's_order": {"agree": 3, "disagree": 0}}, "all methods": {"on_each_member's_sign": {"agree": 3, "disagree": 0}, "on_each_pair's_order": {"agree": 3, "disagree": 0}}, "r²SCAN+rVV10 against rev-vdW-DF2": {"on_each_member's_sign": {"agree": 3, "disagree": 0}, "on_each_pair's_order": {"agree": 3, "disagree": 0}, "mean_difference": 0.04, "mean_absolute_difference_as_percent_of_the_mean_size": 5.2, "mean_absolute_difference_in_changes_between_members_as_percent_of_their_mean_size": 7.9}, "optB88-vdW against rev-vdW-DF2": {"on_each_member's_sign": {"agree": 3, "disagree": 0}, "on_each_pair's_order": {"agree": 3, "disagree": 0}, "mean_difference": -0.01, "mean_absolute_difference_as_percent_of_the_mean_size": 8.2, "mean_absolute_difference_in_changes_between_members_as_percent_of_their_mean_size": 22.2}, "RPBE against rev-vdW-DF2": {"on_each_member's_sign": {"agree": 3, "disagree": 0}, "on_each_pair's_order": {"agree": 3, "disagree": 0}, "mean_difference": 0.0767, "mean_absolute_difference_as_percent_of_the_mean_size": 9.9, "mean_absolute_difference_in_changes_between_members_as_percent_of_their_mean_size": 6.3}}}]}